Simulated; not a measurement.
{"material": "amorphous SiO₂/largely crystalline HfO₂ with an oxide layer of 75% Tb and 25% Mg", "family": "dipole layers between amorphous silica and largely crystalline hafnia", "design": {"dopant": "Tb", "codopant": "Mg", "share": 25}, "added_cations_1e14_per_cm2": {"Mg": 1.81, "Tb": 5.44}, "method": "Learned potentials made this structure. NEP89 quenched the two films, and PET-MAD relaxed them, and then, with every mass set to 25 u, melted the middle of the stack at 5000 K, held it at 3200 K for 4.5 ps, cooled it to 1400 K in 9 ps and then to 100 K, and relaxed it. r²SCAN in our DFT code at 500 eV (PAW, Γ point, dipole correction) then relaxed it for up to 12 steps, towards 0.12 eV/Å. Atoms tagged 0 stayed where the potentials put them, and those tagged 2 moved as one body. The undoped stacks' and crystalline oxides' values were calculated beforehand in our DFT code, with the same PAW files. A threshold shift is the vacuum step of a blank, which is the same stack with a layer of HfO₂, less this stack's. The learned potential is poor for open 4f shells, so it melted Y in place of Tb, and only the DFT relaxation tells the two apart. There Tb is trivalent, with its 4f electrons held in the core, so their levels are left out of the gap.", "check_against_measurements": "This method missed its check: for six elements, differences between mean shifts were 0.32 V off, where 0.25 was allowed and predicting no change gives 0.44. That supports a large change's direction, and not its size. The other quantities are unchecked. No measured shift was compared for Tb.", "limits": "There is no silicon channel, gate metal or fixed charge, and the layer was put at the interface by hand. The potentials have no explicit long-range electrostatics. PET-MAD's energies favour large dipoles more than r²SCAN's do, so it probably exaggerates differences between layers. The slab's free faces can set its gap. The melt's height is fixed by an assumed volume for each oxide, which the added thickness mostly repeats.", "note": "This is one small glass. Its step scatters from glass to glass by 0.6 to 1.2 V, depending on the layer, so only the mean of many is a prediction. A state's shares are as our DFT code divides it among the atoms, and another division would give other shares.", "caution": "Some of these results are doubtful; see the notes after them.", "zero_of_the_shifts": "The blank only adds HfO₂ to HfO₂, which should shift nothing, yet its vacuum step lies 0.26 ± 0.05 V from that of the stack with no layer, for an unknown cause. So the zero of these shifts is unsure by about that much, and those from the blank were mostly more negative than the measured ones.", "threshold_shift_of_all_cells_V": {"mean": -0.389, "standard_error": 0.071, "cells": 128, "mean_from_the_stack_with_no_layer": -0.124}, "r2SCAN": {"vacuum_step_hafnia_less_silica_eV": 0.842, "slab_gap_eV": 2.667, "highest_filled_state_shares": {"Si": 0.0, "O": 0.95, "Hf": 0.05, "Mg": 0.0, "Tb": 0.0}, "lowest_empty_state_shares": {"Si": 0.38, "O": 0.57, "Hf": 0.0, "Mg": 0.01, "Tb": 0.03}, "threshold_shift_V": -2.637, "largest_force_left_eV_per_angstrom": 0.097, "dopants": {"Mg": {"effective_coordination_number": 4.78, "oxygen_bond_angstrom": 2.081, "share_of_its_oxygens_on_Si": 0.3, "share_of_its_oxygens_on_Hf": 0.7}, "Tb": {"effective_coordination_number": 5.08, "oxygen_bond_angstrom": 2.252, "share_of_its_oxygens_on_Si": 0.35, "share_of_its_oxygens_on_Hf": 0.69}}, "Si_O_Si_bridges": 41, "oxygens_on_one_Si": 13, "O_O_bonds": 0}, "structure_from_the_learned_potentials": {"cell_angstrom": [10.5, 10.5, 29.0], "elements": "Si O O Si O O Si O O O O O O O O O O O Si Si O Si O O O O Si Si O O Si O O Si Si O Si O Si Si O O O O Si Si O O O O O O O Si Si O O O Si Si Si O O Si O O O Si O O O Si O O O O Hf O O O O Hf O O O O Hf O O O O O O Hf O Hf O O Hf O O O O Hf Hf Hf Hf Hf O Hf Hf Hf Hf O Hf Hf Hf O Hf O O O O Hf O Hf O O O O O O O O O O Hf O O Hf O Hf O O O O O Mg Mg Tb Tb Tb O O O O O Tb Tb O Tb O O", "tags": "0010011010001101100100001001101110110010011110000110110111001001011101011112112111121122221212222122122211212111212211221112211122121222112221121111111111111111111", "positions_angstrom": [[9.808, 4.388, 6.093], [6.827, 3.411, 7.887], [9.603, 10.355, 14.724], [0.954, 9.727, 6.54], [6.502, 7.398, 5.544], [4.86, 6.895, 10.003], [2.936, 4.455, 9.217], [2.878, 5.903, 8.449], [8.614, 7.406, 9.852], [0.759, 0.532, 5.555], [5.803, 4.938, 6.096], [9.678, 7.114, 7.548], [9.766, 6.833, 12.218], [9.323, 6.594, 17.772], [9.866, 4.404, 7.708], [2.902, 8.288, 9.241], [10.25, 0.666, 12.284], [4.779, 7.23, 7.382], [6.358, 0.833, 6.528], [8.949, 0.3, 11.342], [8.28, 4.0, 5.699], [10.03, 7.358, 5.985], [0.396, 3.266, 5.6], [7.738, 0.859, 7.427], [6.364, 4.814, 10.074], [0.888, 8.255, 5.859], [6.811, 3.658, 6.29], [9.552, 7.931, 11.056], [2.695, 9.707, 11.402], [4.859, 0.7, 7.245], [0.147, 3.985, 8.997], [2.261, 7.283, 11.803], [5.64, 2.721, 12.654], [3.263, 0.778, 7.679], [5.858, 3.578, 9.168], [4.962, 5.251, 12.161], [3.914, 7.117, 8.725], [10.159, 9.804, 7.562], [6.111, 1.614, 11.516], [6.037, 6.415, 6.74], [4.265, 3.652, 8.706], [2.676, 4.626, 10.768], [6.1, 2.252, 10.044], [1.636, 3.642, 8.629], [5.802, 6.043, 10.992], [0.844, 1.93, 6.405], [7.196, 6.24, 7.898], [6.655, 10.052, 5.547], [10.175, 5.834, 5.418], [2.77, 1.825, 11.702], [9.353, 1.77, 16.447], [2.39, 1.992, 6.968], [0.464, 8.448, 10.378], [3.421, 0.624, 10.91], [7.415, 8.677, 5.942], [8.75, 9.216, 11.654], [10.216, 4.277, 10.448], [3.254, 0.804, 9.304], [9.21, 0.554, 8.074], [8.287, 7.394, 8.317], [0.348, 0.275, 13.772], [6.299, 2.237, 5.684], [8.869, 8.301, 5.297], [2.07, 8.388, 10.628], [10.222, 1.77, 7.605], [7.204, 0.439, 15.443], [7.605, 1.074, 11.836], [5.59, 4.256, 13.253], [7.6, 8.695, 7.584], [9.15, 0.557, 9.722], [2.43, 9.941, 7.208], [8.712, 0.357, 15.989], [1.837, 4.626, 13.862], [6.119, 10.067, 20.089], [6.16, 5.252, 20.081], [6.204, 8.951, 23.691], [5.463, 0.74, 16.33], [2.535, 5.289, 19.667], [2.706, 8.954, 23.693], [8.807, 9.66, 17.184], [0.559, 3.994, 18.158], [0.954, 9.963, 19.158], [7.68, 7.954, 19.099], [4.45, 6.549, 21.689], [4.065, 1.092, 14.865], [6.145, 2.736, 16.714], [4.449, 2.551, 23.265], [9.702, 6.512, 23.65], [0.952, 9.273, 21.88], [2.702, 3.699, 23.703], [1.049, 10.038, 17.11], [6.2, 1.258, 23.636], [3.248, 7.395, 14.861], [2.703, 10.388, 22.16], [0.945, 1.303, 21.68], [6.204, 10.389, 22.163], [4.448, 1.298, 21.68], [2.807, 10.283, 19.839], [9.704, 10.393, 22.166], [9.704, 8.956, 23.698], [5.052, 1.1, 18.306], [4.453, 9.271, 21.874], [7.953, 1.302, 21.684], [4.454, 7.805, 23.27], [6.268, 2.747, 18.705], [2.328, 0.589, 15.997], [0.95, 2.551, 23.27], [2.72, 5.617, 15.437], [6.197, 3.7, 23.693], [0.668, 5.966, 18.796], [7.901, 9.914, 19.24], [7.966, 5.97, 19.413], [7.955, 7.805, 23.27], [1.312, 6.196, 16.649], [6.201, 5.139, 22.169], [2.701, 5.14, 22.176], [4.544, 9.678, 18.939], [3.804, 9.851, 16.789], [0.953, 7.807, 23.275], [9.7, 1.26, 23.641], [2.582, 2.217, 16.935], [0.91, 7.991, 18.705], [6.801, 6.981, 11.772], [9.702, 5.142, 22.176], [7.956, 6.551, 21.688], [9.561, 2.607, 18.202], [9.679, 10.01, 20.058], [4.274, 7.724, 18.568], [7.953, 4.025, 21.883], [7.956, 9.274, 21.878], [0.559, 1.501, 18.935], [2.703, 6.512, 23.646], [4.479, 4.217, 14.475], [2.698, 1.258, 23.631], [0.952, 4.026, 21.888], [6.206, 6.509, 23.641], [7.55, 7.761, 16.933], [7.988, 3.926, 18.572], [4.448, 4.022, 21.878], [7.951, 2.553, 23.27], [9.7, 3.702, 23.702], [4.444, 5.77, 19.094], [4.1, 5.608, 16.919], [0.948, 6.554, 21.692], [1.384, 9.546, 14.088], [6.164, 9.331, 17.357], [4.983, 0.444, 11.434], [4.526, 7.906, 16.455], [2.734, 8.452, 13.312], [0.181, 8.085, 16.468], [1.088, 5.376, 11.96], [6.026, 4.862, 16.088], [7.862, 1.381, 18.715], [6.958, 4.778, 13.947], [1.231, 1.515, 14.38], [6.625, 6.089, 17.744], [4.5, 3.704, 18.83], [7.753, 6.882, 13.654], [2.997, 2.644, 13.603], [9.763, 5.364, 20.08], [2.348, 2.907, 18.937], [8.865, 7.622, 15.353], [6.241, 7.168, 15.419]]}, "structure_after_r2SCAN": {"cell_angstrom": [10.5, 10.5, 29.0], "elements": "Si O O Si O O Si O O O O O O O O O O O Si Si O Si O O O O Si Si O O Si O O Si Si O Si O Si Si O O O O Si Si O O O O O O O Si Si O O O Si Si Si O O Si O O O Si O O O Si O O O O Hf O O O O Hf O O O O Hf O O O O O O Hf O Hf O O Hf O O O O Hf Hf Hf Hf Hf O Hf Hf Hf Hf O Hf Hf Hf O Hf O O O O Hf O Hf O O O O O O O O O O Hf O O Hf O Hf O O O O O Mg Mg Tb Tb Tb O O O O O Tb Tb O Tb O O", "tags": "0010011010001101100100001001101110110010011110000110110111001001011101011112112111121122221212222122122211212111212211221112211122121222112221121111111111111111111", "positions_angstrom": [[9.808, 4.388, 6.093], [6.827, 3.411, 7.887], [9.47, 10.546, 14.502], [0.954, 9.727, 6.54], [6.502, 7.398, 5.544], [4.841, 6.898, 9.998], [2.941, 4.46, 9.226], [2.878, 5.903, 8.449], [8.644, 7.432, 9.833], [0.759, 0.532, 5.555], [5.803, 4.938, 6.096], [9.678, 7.114, 7.548], [9.788, 6.871, 12.175], [9.137, 6.653, 17.52], [9.866, 4.404, 7.708], [2.897, 8.296, 9.214], [10.271, 0.731, 12.118], [4.779, 7.23, 7.382], [6.358, 0.833, 6.528], [8.92, 0.321, 11.307], [8.28, 4.0, 5.699], [10.03, 7.358, 5.985], [0.396, 3.266, 5.6], [7.738, 0.859, 7.427], [6.363, 4.834, 10.048], [0.888, 8.255, 5.859], [6.811, 3.658, 6.29], [9.564, 7.979, 11.04], [2.704, 9.734, 11.374], [4.859, 0.7, 7.245], [0.142, 3.977, 9.001], [2.241, 7.319, 11.766], [5.638, 2.766, 12.63], [3.263, 0.778, 7.679], [5.857, 3.586, 9.171], [5.009, 5.3, 12.164], [3.914, 7.117, 8.725], [10.159, 9.804, 7.562], [6.101, 1.643, 11.521], [6.037, 6.415, 6.74], [4.265, 3.652, 8.706], [2.691, 4.64, 10.772], [6.103, 2.262, 10.037], [1.635, 3.652, 8.631], [5.817, 6.068, 10.972], [0.844, 1.93, 6.405], [7.196, 6.24, 7.898], [6.655, 10.052, 5.547], [10.175, 5.834, 5.418], [2.746, 1.874, 11.626], [9.117, 1.96, 16.217], [2.39, 1.992, 6.968], [0.462, 8.52, 10.345], [3.42, 0.656, 10.899], [7.415, 8.677, 5.942], [8.738, 9.244, 11.632], [10.194, 4.28, 10.442], [3.267, 0.8, 9.287], [9.21, 0.554, 8.074], [8.287, 7.394, 8.317], [0.288, 0.361, 13.638], [6.299, 2.237, 5.684], [8.869, 8.301, 5.297], [2.067, 8.424, 10.6], [10.222, 1.77, 7.605], [7.044, 0.522, 15.223], [7.592, 1.094, 11.822], [5.614, 4.295, 13.266], [7.6, 8.695, 7.584], [9.103, 0.556, 9.691], [2.43, 9.941, 7.208], [8.558, 0.512, 15.758], [1.818, 4.664, 13.834], [5.866, 10.018, 19.864], [5.968, 5.093, 19.805], [5.92, 8.827, 23.429], [5.336, 0.795, 16.193], [2.28, 5.306, 19.502], [2.422, 8.83, 23.431], [8.67, 9.872, 16.984], [0.352, 4.131, 17.887], [0.652, 10.1, 18.959], [7.71, 8.103, 18.937], [4.166, 6.424, 21.427], [3.965, 1.046, 14.686], [5.875, 2.746, 16.538], [4.164, 2.426, 23.003], [9.418, 6.388, 23.388], [0.668, 9.149, 21.618], [2.418, 3.575, 23.44], [0.907, 10.139, 16.936], [5.916, 1.134, 23.374], [3.164, 7.464, 14.797], [2.418, 10.264, 21.898], [0.66, 1.178, 21.418], [5.92, 10.265, 21.901], [4.164, 1.174, 21.417], [2.511, 10.341, 19.632], [9.419, 10.268, 21.904], [9.42, 8.832, 23.436], [4.869, 1.178, 18.188], [4.169, 9.147, 21.612], [7.668, 1.178, 21.422], [4.17, 7.68, 23.008], [5.977, 2.871, 18.545], [2.224, 0.62, 15.839], [0.666, 2.426, 23.008], [2.692, 5.679, 15.396], [5.913, 3.575, 23.431], [0.44, 6.052, 18.693], [7.622, 10.098, 18.987], [7.706, 6.108, 19.2], [7.671, 7.681, 23.008], [1.275, 6.263, 16.591], [5.916, 5.015, 21.907], [2.417, 5.016, 21.913], [4.25, 9.754, 18.775], [3.685, 9.887, 16.666], [0.669, 7.682, 23.013], [9.416, 1.136, 23.378], [2.452, 2.293, 16.69], [0.624, 8.089, 18.541], [6.822, 7.064, 11.651], [9.418, 5.018, 21.914], [7.672, 6.426, 21.426], [9.289, 2.827, 17.95], [9.394, 10.11, 19.823], [4.03, 7.792, 18.472], [7.669, 3.9, 21.621], [7.672, 9.149, 21.615], [0.247, 1.63, 18.65], [2.418, 6.387, 23.384], [4.49, 4.28, 14.451], [2.414, 1.133, 23.369], [0.667, 3.902, 21.626], [5.921, 6.385, 23.378], [7.524, 7.938, 16.768], [7.593, 4.165, 17.949], [4.164, 3.898, 21.616], [7.666, 2.429, 23.008], [9.416, 3.577, 23.44], [4.208, 5.838, 18.999], [4.083, 5.715, 16.806], [0.664, 6.429, 21.43], [1.266, 9.593, 14.002], [6.081, 9.457, 17.248], [4.973, 0.475, 11.432], [4.522, 7.872, 16.414], [2.688, 8.532, 13.274], [0.169, 8.142, 16.29], [1.064, 5.403, 11.968], [6.123, 4.923, 16.12], [7.673, 1.637, 18.618], [7.002, 4.794, 13.926], [1.184, 1.585, 14.22], [6.346, 6.468, 17.659], [4.206, 3.805, 18.563], [7.715, 6.919, 13.591], [3.007, 2.716, 13.55], [9.44, 5.233, 19.782], [2.074, 2.996, 18.697], [8.838, 7.831, 15.17], [6.233, 7.259, 15.258]]}, "notes_on_the_results": {"known_limit": "Where our DFT code holds a lanthanide's 4f shell in the core, it uses pslibrary's PAW files with an added f projector. That projector was set by agreement with VASP, so a repeat in VASP isn't wholly independent. "}, "run_times": ["melt and quench of 2 cells with the learned potential PET-MAD, 64 runs (163 atoms): 2,876 to 5,284 s each on 4 vCPUs (AMD EPYC, Intel Xeon).", "r²SCAN relaxation in our DFT code, 128 runs (163 atoms): 132 to 1,214 s each on 16 vCPUs (AMD EPYC, Intel Xeon).", "HSE06 single point in our DFT code, 4 runs (163 atoms): 536 to 1,090 s each on 16 vCPUs (AMD EPYC, Intel Xeon)."]}